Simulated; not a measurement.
{"formula": "LaYO3", "space_group": "Ibca", "property": "dielectric response", "method": {"name": "r²SCAN perturbation theory, at 0 K", "program": "dft", "known_error": "In our tests against measurements, in r²SCAN, electronic permittivities of main-group and closed-shell compounds were typically 4% too high (65 crystals), and static ones under 20 were 4% off (85, mostly measured at room temperature)."}, "notes": ["The indices and the reflectance, at normal incidence, hold well below the gap and above the vibrations, and the polarisability is by Clausius and Mossotti's relation. A single permittivity is a mean over directions, and the single index and the reflectance follow from the mean electronic permittivity. The principal indices are listed lowest first, and the birefringence is their spread.", "Tensors have x along a and y in the plane of a and b, and a Born tensor is that of the atom at its site's listed position, with a row for each direction of the field. An element's sites are numbered in the structure's order.", "The listed frequencies are harmonic, at Γ and transverse, with each degenerate set given once. Stability away from Γ wasn't calculated.", "The remaining notes are on the crystal's structure and ground state.", "The gap in r²SCAN is typically 20 to 30% too narrow, by our tests."], "caution": "The crystal's structure or ground state is in some doubt; see the notes after the results.", "values": {"static_permittivity": 16.1, "electronic_permittivity": 3.9, "ionic_permittivity": 12.2, "refractive_index": 1.97, "principal_refractive_indices": [1.968, 1.977, 1.978], "birefringence": 0.011, "reflectance_below_the_gap": 0.107, "electronic_polarisability_Å3_per_formula_unit": 9.75, "static_permittivity_tensor": [[16.4, 0, 0], [0, 16.3, 0], [0, 0, 15.5]], "electronic_permittivity_tensor": [[3.87, 0, 0], [0, 3.91, 0], [0, 0, 3.91]], "born_charges_e": [{"site": "La1", "mean": 4.04, "tensor": [[3.97, 0.45, 0.65], [0.44, 4.04, -0.44], [0.6, -0.42, 4.1]]}, {"site": "La2", "mean": 3.95, "tensor": [[4.09, 0, 0.42], [0, 3.8, 0], [0.39, 0, 3.97]]}, {"site": "Y1", "mean": 3.64, "tensor": [[3.47, 0, 0], [0, 3.65, -0.26], [0, -0.34, 3.79]]}, {"site": "Y2", "mean": 3.65, "tensor": [[3.6, -0.37, 0], [-0.4, 3.86, 0], [0, 0, 3.5]]}, {"site": "O1", "mean": -2.56, "tensor": [[-2.45, -0.07, 0.28], [-0.06, -2.43, -0.32], [0.26, -0.24, -2.78]]}, {"site": "O2", "mean": -2.51, "tensor": [[-2.72, 0.19, 0.12], [0.23, -2.41, -0.02], [0.2, -0.08, -2.41]]}, {"site": "O3", "mean": -2.57, "tensor": [[-2.38, -0.35, 0.02], [-0.29, -2.83, -0.3], [0.05, -0.28, -2.49]]}], "infrared_active_frequencies_cm-1": [77, 82, 87, 108, 118, 120, 128, 129, 140, 144, 147, 151, 154, 165, 184, 188, 189, 212, 226, 237, 239, 241, 245, 247, 260, 272, 278, 286, 293, 296, 304, 311, 313, 322, 327, 330, 360, 367, 369, 388, 394, 406, 423, 423, 428, 524, 525, 526], "permittivity_that_each_adds": [0.04, 0.28, 0.12, 0.08, 0.06, 0.01, 0.01, 0.04, 0.14, 0.0, 0.17, 0.01, 0.01, 0.01, 0.19, 0.01, 0.19, 0.09, 1.79, 0.81, 0.24, 0.79, 1.85, 0.18, 0.18, 0.0, 0.02, 0.3, 0.27, 0.17, 0.0, 0.06, 0.02, 0.95, 1.45, 1.22, 0.01, 0.12, 0.04, 0.0, 0.11, 0.0, 0.0, 0.01, 0.0, 0.05, 0.01, 0.05], "other_optical_frequencies_cm-1": [71, 96, 97, 102, 106, 109, 112, 126, 127, 129, 141, 164, 166, 180, 182, 189, 192, 193, 200, 202, 208, 211, 213, 219, 246, 247, 256, 260, 265, 271, 277, 279, 289, 296, 301, 302, 309, 316, 325, 328, 329, 331, 334, 334, 344, 347, 359, 361, 363, 372, 389, 392, 393, 400, 414, 415, 417, 467, 498, 500, 520, 523, 537, 544, 544, 547, 554, 556, 558], "highest_polar_longitudinal_frequency_cm-1": 589}, "measured": ["Measured on LaYO3 (Pnma): static permittivity 29 (film, La2O3 and Y2O3 combined 1:1)."], "structure": {"cell": {"a": 10.971, "b": 10.992, "c": 11.023}, "sites": [["La", "8a", 0, 0, 0], ["La", "8d", 0.25, 0.2236, 0], ["Y", "8c", 0.2182, 0, 0.25], ["Y", "8e", 0, 0.25, 0.2779], ["O", "16f", 0.098, 0.142, 0.1342], ["O", "16f", 0.1308, 0.1037, 0.8497], ["O", "16f", 0.1404, 0.1262, 0.3907]], "relaxed_in": "r²SCAN", "starting_structure": "an ordered model of a disordered alloy, made by putting other elements into a structure from the Materials Project or the Crystallography Open Database and relaxing it with the learned potential PET-OMat"}, "ground_state": {"method": "r²SCAN", "program": "dft", "energy_above_hull_meV_per_atom": 32, "magnetic_order": "none"}, "notes_on_the_results": {"notes": ["Of the 12.2 that the ions add to the mean permittivity, 1.85 comes from the vibration at 245 cm⁻¹ (kinetic energy 70% O, 18% La and 12% Y), 1.79 from that at 226 cm⁻¹ (73% O and 19% Y) and 1.45 from that at 327 cm⁻¹ (87% O). The lowest vibration that adds 0.1 or more is at 82 cm⁻¹ (74% La and 19% Y), and adds 0.28. The polar vibrations' mean frequency, weighted by what each adds and taken over inverse squares, is 219 cm⁻¹.", "The lowest optical vibration's kinetic energy is 91% La, and the highest one's 96% O.", "The structure's symmetry forbids piezoelectricity.", "The remaining notes are on the crystal's structure and ground state.", "Another structure of this formula, one from the Materials Project in space group Pnma, lies 16 meV per atom below the crystal."]}, "run_times": {"this_property": ["r²SCAN DFPT Γ-point phonons, permittivity and Born charges with their ground state (40 atoms, 16 k-points, 16-point k-mesh for the density and further k-points of its own for the field's response): 2.1 min on 16 vCPUs (AMD EPYC)."]}}